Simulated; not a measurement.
{"subject": "Diffusion of one Ru adatom on one layer of pseudomorphic Mo on Ta(110)", "series": ["Adatoms on one layer of pseudomorphic Mo on Ta(110), in which the adatom changes", "Ru adatoms on Ta(110), with a pseudomorphic cap beneath them, in which the cap changes"], "substrate": "The cell has Mo₁₆Ta₄₈ and one adatom, in 11.41 × 11.41 Å at 109°, and is 22.5 Å high. It was cut from the bcc crystal (a = 3.294 Å in r²SCAN+rVV10), with close-packed rows along x, and its lowest 32 atoms are held. The added element's arrangement is a chosen model, begun on the sites that continue the metal's own stacking, and wasn't compared with others, such as mixed, clustered or misfitted ones. The clean slab was relaxed in each semilocal method, also from one random shake, which found nothing lower by over 0.02 eV. No other reconstruction was tried, whatever the real face does.", "method": {"r²SCAN+rVV10": "Plane-wave PAW in the DFT code, with a cutoff of 450 eV (the middle of a smooth one), 3 × 3 k-points centred on Γ, Gaussian smearing of 0.15 eV extrapolated to zero, and a dipole correction. Sites and saddles were run without spin, unless a test of each found a lower magnetic state. Each site and saddle is converged to 0.03 eV/Å on DFT's own forces, and each saddle's DFT curvature along its path is negative or nearly zero, unless a doubt says otherwise. Forces had an SCF tolerance of 1e-6 eV an atom, which is looser than the default. Each energy had the default, and the program's search for lower electronic states.", "PBEsol": "Converged in the same way at its own lattice constant (-0.4%), with a cutoff of 420 eV. Its points began at r²SCAN+rVV10's, and it had no search of its own for other sites or paths.", "RPBE": "Converged in the same way at its own lattice constant (+1.4%), with a cutoff of 420 eV. Its points began at r²SCAN+rVV10's, and it had no search of its own for other sites or paths.", "search": "The learned potential PET-MAD-S v1.6.0 and then PET-OMat-S v1.0.0, corrected to this case's 28 r²SCAN+rVV10 points, proposed the structures. From 6 unlike places it found 2 sites and traced 6 paths between sites, and 4 exchanges with one surface atom, of which DFT followed the lowest if it came within about 0.6 eV of the hops. Every energy here is DFT's, but which sites a saddle joins, and the stability of each point in other directions, rest on that corrected potential.", "left_out": "The energies have no zero-point or thermal part, and no spin–orbit coupling. The cell is neutral, and the surface has no defects but those named."}, "known_errors": ["No measurement on a strained, capped, alloyed or partly covered metal was compared. Against 87 measured barriers on flat faces, mostly of metals, r²SCAN+rVV10's median error is 26% (0.08 eV), more often too high than too low, which misses our mark of 20%. Between cases that share an adatom or a substrate and differ by over 0.1 eV, it has the right order in 169 of 186 pairs, with a mean error of 47% of the mean difference. The measurements have errors too, and those of different laboratories sometimes differ severalfold. On the 67 that all three have, the median errors are 25% in r²SCAN+rVV10, 26% in PBEsol and 19% in RPBE.", "Against 26 measured adsorption energies of metal atoms, nearly all on metals, r²SCAN+rVV10's median error is 26% (0.53 eV; always guessing the measured median gives 15%), and it binds too strongly in 21. That misses our mark of 10%.", "A harder search from other starts, begun on another potential, was made for 24 random cases of this sort. It changed none of 31 barriers by over 0.03 eV, and 2 more had a value in only one of the searches. Rearranged structures are only met by chance, and it met one over 0.1 eV below the usual search's lowest in 1 of those cases. In one its lowest site was 1.6 eV (20%) higher.", "In 15 random cases on flat metals, two more layers with a finer k-mesh and more vacuum changed barriers by a mean of 0.01 eV (2% of their mean size) and at most 0.03 eV, and adsorption energies by a mean of 0.04 eV (1% or less of their mean size) and at most 0.14 eV. In 1 case the larger cell gave no barrier. In one more the two cells' lowest sites were unlike structures, 2.8 eV apart.", "In 11 random cases on flat metals, a wider cell changed barriers by a mean of 0.01 eV (3% of their mean size) and at most 0.07 eV, and adsorption energies by a mean of 0.04 eV (1% of their mean size) and at most 0.11 eV. In one more the two cells' lowest sites were unlike structures, 1.1 eV apart."], "meanings": "An adsorption energy is from the clean slab and the free atom, and is negative where the atom binds. A barrier for hopping is the highest saddle on the lowest route that was found from the adatom's lowest site to a copy of it, less that site's energy. A structure counts as rearranged, and not as a site, if an atom of the slab has left its place, or if the adatom lies over 2 Å below where it would touch the slab from above (by covalent radii). In an exchange the adatom takes a surface atom's place, and that atom becomes the adatom. Its barrier also counts from the lowest site.", "energies_eV": {"barrier for hopping, in the easiest direction": {"r²SCAN+rVV10": 0.779, "PBEsol": 0.793, "RPBE": 0.678}, "barrier for exchange with a surface atom": {"r²SCAN+rVV10": 1.134, "PBEsol": 1.094, "RPBE": 1.1}, "adsorption energy": {"r²SCAN+rVV10": -6.106, "PBEsol": -7.061, "RPBE": -5.604}}, "agreement_between_methods": ["The barrier for hopping spans 0.115 eV among these 3 methods, or 15% of their mean size.", "The adsorption energy spans 1.457 eV among these 3 methods, or 23% of their mean size.", "Of the easiest hop and exchange, the easiest hop is lower in r²SCAN+rVV10, PBEsol and RPBE.", "They agree on the sign of each energy that more than one of them gives."], "rates_per_second": {"about": "At 25, 100, 250 and 400 °C, for crossing one copy of that saddle from the site that its barrier counts from, by transition-state theory with no tunnelling or recrossing. Every method takes r²SCAN+rVV10's prefactors, which treat the adatom alone, on a held slab, as a quantum harmonic oscillator. The prefactors haven't been checked against measurements, and an error of 0.1 eV in a barrier changes a rate 49-fold at 25 °C and 5.6-fold at 400 °C.", "hopping, in the easiest direction": {"prefactor": "2.6e12, 2.6e12, 2.6e12, 2.6e12 (from vibrations of 2.4, 5.1 and 5.2 THz at the site, and 3.7 and 6.5 THz across the saddle)", "r²SCAN+rVV10": "1.7e-1, 7.7e1, 8.0e4, 3.8e6", "PBEsol": "1.0e-1, 5.0e1, 5.9e4, 3.0e6", "RPBE": "8.9e0, 1.8e3, 7.6e5, 2.2e7", "fastest_over_slowest": "88, 36, 13, 7.3"}, "exchange with a surface atom": {"prefactor": "2.6e12, 2.6e12, 2.6e12, 2.6e12 (assumed to be that for hopping in the easiest direction, so these rates may be tenfold off or more)", "r²SCAN+rVV10": "1.7e-7, 1.2e-3, 3.1e1, 8.3e3", "PBEsol": "8.3e-7, 4.3e-3, 7.4e1, 1.7e4", "RPBE": "6.6e-7, 3.6e-3, 6.5e1, 1.5e4", "fastest_over_slowest": "4.7, 3.5, 2.4, 2"}}, "routes_in_r²SCAN+rVV10": {"barrier for hopping, in the easiest direction": "Routes of this height span the whole plane. On the corrected potential one of them has 1 move, of 2.9 Å, and advances by (-2.9, 0.0) Å.", "barrier for exchange with a surface atom": "On the corrected potential the Mo atom that is pushed out ends 3.3 Å from where the adatom was, along [001]."}, "sites_and_saddles_in_r²SCAN+rVV10": {"lowest site": {"place": "a long bridge (the lattice's own site)", "nearest_neighbours_A": "2 Mo at 2.37, 2 Mo at 2.68", "height_over_the_clean_slab's_outermost_atom_A": 1.18, "most_displaced_atom_of_the_slab": "Mo, by 0.43 Å", "adatom's_Bader_charge_e": -0.79, "adatom's_Hirshfeld_moment_muB": 0.0, "change_in_the_work_function_eV": -0.13, "atoms_around_the_adatom_A": "Ru 0.00 0.00 0.00; Mo -1.20 -1.69 -1.16; Mo 1.20 1.69 -1.16; Mo -1.97 1.40 -1.15; Mo 1.98 -1.40 -1.15; Ta 0.00 0.00 -3.07"}, "saddle of the hop": {"energy_over_the_lowest_site_eV": 0.779, "place": "a short bridge", "nearest_neighbours_A": "2 Mo at 2.32", "height_over_the_clean_slab's_outermost_atom_A": 1.74, "most_displaced_atom_of_the_slab": "Mo, by 0.17 Å", "adatom's_Bader_charge_e": -0.59, "adatom's_Hirshfeld_moment_muB": 0.0, "change_in_the_work_function_eV": -0.22, "adatom's_rough_share_of_the_motion_along_the_path": 0.92, "atoms_around_the_adatom_A": "Ru 0.00 0.00 0.00; Mo 1.58 -0.04 -1.70; Mo -1.58 0.04 -1.70; Mo 0.43 2.57 -1.65; Mo -0.43 -2.57 -1.65; Mo -2.44 2.67 -1.72; Mo 2.43 -2.67 -1.71; Ta -0.46 1.34 -3.79; Ta 0.46 -1.34 -3.79"}, "saddle of the exchange": {"energy_over_the_lowest_site_eV": 1.134, "nearest_neighbours_A": "1 Mo at 2.44, 1 Ta at 2.46, 1 Mo at 2.53, 2 Mo at 2.59", "height_over_the_clean_slab's_outermost_atom_A": 0.42, "most_displaced_atom_of_the_slab": "Mo, by 1.32 Å, with its neighbours 1 Mo at 2.42, 1 Ru at 2.53, 1 Ta at 2.57, 2 Mo at 2.60 Å", "adatom's_Bader_charge_e": -0.97, "adatom's_Hirshfeld_moment_muB": 0.0, "change_in_the_work_function_eV": 0.15, "adatom's_rough_share_of_the_motion_along_the_path": 0.41, "atoms_around_the_adatom_A": "Ru 0.00 0.00 0.00; Mo 1.40 1.98 -0.30; Ta 0.25 0.35 -2.42; Mo -1.46 -2.06 0.06; Mo 2.34 -1.04 -0.40; Mo -1.76 1.86 -0.40; Ta 1.12 -2.39 -2.43; Ta -2.63 0.27 -2.43; Ta -1.76 -2.48 -2.46; Ta 3.08 0.33 -2.49; Ta -0.72 3.02 -2.49; Mo 0.21 -3.99 -0.41; Mo -3.84 -1.13 -0.41"}, "end of the exchange": {"energy_over_the_lowest_site_eV": -0.05, "nearest_neighbours_A": "1 Mo at 2.36, 1 Ta at 2.47, 2 Mo at 2.72, 1 Ta at 2.74", "height_over_the_clean_slab's_outermost_atom_A": -0.05, "most_displaced_atom_of_the_slab": "Mo, by 2.01 Å, with its neighbours 1 Mo at 2.36, 1 Ru at 2.36, 2 Mo at 2.67 Å", "place": "in the place of the atom that it pushed out", "adatom's_Bader_charge_e": -0.99, "adatom's_Hirshfeld_moment_muB": 0.0, "change_in_the_work_function_eV": -0.26, "atoms_around_the_adatom_A": "Ru 0.00 0.00 0.00; Mo -1.16 -1.64 1.25; Ta 0.77 1.08 -2.09; Mo -1.19 2.44 0.06; Mo 2.70 -0.31 0.06; Ta -1.17 -1.66 -1.85; Mo 1.72 2.43 0.05; Ta -2.12 1.03 -1.99; Ta 1.68 -1.65 -1.99; Mo -3.17 -0.31 0.08; Mo 0.76 -3.09 0.08; Mo -2.34 -3.31 0.07"}, "other site 1": {"energy_over_the_lowest_site_eV": 0.09, "place": "a long bridge (the lattice's own site)", "nearest_neighbours_A": "2 Mo at 2.34", "height_over_the_clean_slab's_outermost_atom_A": 1.71, "most_displaced_atom_of_the_slab": "Mo, by 0.12 Å", "adatom's_Bader_charge_e": -0.65, "adatom's_Hirshfeld_moment_muB": 0.0, "change_in_the_work_function_eV": -0.24, "atoms_around_the_adatom_A": "Ru 0.00 0.00 0.00; Mo 0.91 1.37 -1.67; Mo -0.98 -1.31 -1.67; Mo 1.92 -1.36 -1.61; Mo -1.99 1.41 -1.61; Ta -0.04 0.03 -3.80"}}, "clean_surface": {"work_function_eV": {"r²SCAN+rVV10": 4.53, "PBEsol": 4.52, "RPBE": 4.25}, "top_layer's_d_band_centre_from_the_Fermi_level_eV": {"r²SCAN+rVV10": {"Mo": 0.21}}}, "free_atom": {"moment_muB": {"r²SCAN+rVV10": 4.0, "PBEsol": 4.0, "RPBE": 4.0}}, "run_times": ["r²SCAN+rVV10 relaxation of a bulk metal in the DFT code (1 atoms): 12 s on 8 vCPUs (AMD EPYC).", "r²SCAN+rVV10 relaxation of a clean slab (64 atoms): 757 s on 16 vCPUs (AMD EPYC).", "search for sites and paths on the learned potential PET-MAD-S v1.6.0 (65 atoms): 509 s on 8 vCPUs (AMD EPYC).", "r²SCAN+rVV10 single points that steer the search in the DFT code, 5 runs (65 atoms): 201 to 540 s each on 16 vCPUs (AMD EPYC).", "search for sites and paths on the learned potential PET-OMat-S v1.0.0, corrected to the DFT points so far, 4 runs (65 atoms): 163 to 473 s each on 8 vCPUs (AMD EPYC, Intel Xeon).", "r²SCAN+rVV10 points that settle a minimum, and its search for lower states, in the DFT code, 3 runs (65 atoms): 814 to 940 s each on 16 vCPUs (AMD EPYC).", "r²SCAN+rVV10 points that settle a saddle, and its search for lower states, in the DFT code, 2 runs (65 atoms): 923 to 1,243 s each on 16 vCPUs (AMD EPYC).", "r²SCAN+rVV10 single point of a clean slab, with the search for lower states, in the DFT code (64 atoms): 1,065 s on 16 vCPUs (AMD EPYC).", "r²SCAN+rVV10 states of a free atom in the DFT code (1 atoms): 40 s on 8 vCPUs (AMD EPYC).", "r²SCAN+rVV10 single points for the adatom's vibrations in the DFT code, 2 runs (65 atoms): 320 to 486 s each on 16 vCPUs (AMD EPYC, Intel Xeon).", "PBEsol relaxation of a bulk metal in the DFT code (1 atoms): 8 s on 8 vCPUs (AMD EPYC).", "PBEsol relaxation of a clean slab, 2 runs (64 atoms): 21 to 402 s each on 16 vCPUs (AMD EPYC).", "PBEsol single point of a clean slab, with the search for lower states, in the DFT code (64 atoms): 351 s on 16 vCPUs (AMD EPYC).", "PBEsol states of a free atom in the DFT code (1 atoms): 14 s on 8 vCPUs (AMD EPYC).", "PBEsol points that settle a minimum, and its search for lower states, in the DFT code, 2 runs (65 atoms): 467 to 656 s each on 16 vCPUs (AMD EPYC, Intel Xeon).", "PBEsol points that settle a saddle, and its search for lower states, in the DFT code, 2 runs (65 atoms): 416 to 1,004 s each on 16 vCPUs (AMD EPYC, Intel Xeon).", "RPBE relaxation of a bulk metal in the DFT code (1 atoms): 9 s on 8 vCPUs (AMD EPYC).", "RPBE relaxation of a clean slab, 2 runs (64 atoms): 42 to 372 s each on 16 vCPUs (AMD EPYC).", "RPBE single point of a clean slab, with the search for lower states, in the DFT code (64 atoms): 581 s on 16 vCPUs (Intel Xeon).", "RPBE states of a free atom in the DFT code (1 atoms): 16 s on 8 vCPUs (AMD EPYC).", "RPBE points that settle a minimum, and its search for lower states, in the DFT code, 2 runs (65 atoms): 476 to 718 s each on 16 vCPUs (AMD EPYC, Intel Xeon).", "RPBE points that settle a saddle, and its search for lower states, in the DFT code, 2 runs (65 atoms): 1,386 to 1,564 s each on 16 vCPUs (Intel Xeon)."]}